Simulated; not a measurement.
{"formula": "Y2MgRh5Ge2", "space_group": "P4/mbm", "property": "orbital make-up of the electronic states", "method": {"name": "r²SCAN, with Löwdin's projections of the states", "program": "our DFT code", "known_error": "In our tests on 61 crystals, our DFT code and VASP agreed within 0.05 eV on a centre and 1 point on a share nine times in ten, but another choice of orbitals often changes a share by 10 to 60% of itself, and typically moves a centre by 0.1 eV, or by 0.3 for an early metal's d and 0.7 for a metal's p."}, "notes": ["Our DFT code projects the states on free atoms' orbitals, made orthogonal by Löwdin's method, and our own script averages over energy, so counts and shares are approximate.", "A shell's centre is the mean energy of the middle 80% of its filled states, over all its element's atoms, and its marks are the means around their 10% and 90% points. Its count includes its share of the bonds, so a formally empty shell has one too.", "Energies are from the Fermi level, and states are counted down to −12 eV, or −17 for Y 4d, Ge 4s and Ge 4p. A shell may have gaps between its marks, so its centre is a mean and needn't be a level. Weight in a distant band can pull a mark far out, and the centre too.", "Densities of states are of both spins, and are converged to about 5%, except beside narrow peaks and in dips. Those at the Fermi level are averaged over about 0.1 eV, so beside a steep edge they take in its tail.", "The rest of the states lies in shells that aren't named, such as most elements' outer s, or in no orbital, as between the atoms. Most metals' empty p shells aren't projected on, so their neighbours' counts and shares take in part of that weight.", "The d shell of Y is wide enough to take in part of the neighbours' states, so its weight in the filled states and at the Fermi level can be too high."], "structure": {"cell": {"a": 9.84, "c": 3.514}, "sites": [["Y", "4g", 0.1737, 0.6737, 0], ["Mg", "2a", 0, 0, 0], ["Rh", "2c", 0, 0.5, 0.5], ["Rh", "8j", 0.0681, 0.2123, 0.5], ["Ge", "4g", 0.3748, 0.8748, 0]], "relaxed_in": "r²SCAN", "starting_structure": "a calculated one from the Alexandria database"}, "values": {"filled_shells": {"Y 4d": {"electrons_per_atom": 2.0, "centre_eV": -2.88, "lower_mark_eV": -6.6, "upper_mark_eV": -0.7}, "Rh 4d": {"electrons_per_atom": 8.5, "centre_eV": -2.59, "lower_mark_eV": -4.6, "upper_mark_eV": -1.2}, "Ge 4s": {"electrons_per_atom": 1.3, "centre_eV": -10.01, "lower_mark_eV": -11.0, "upper_mark_eV": -5.6}, "Ge 4p": {"electrons_per_atom": 2.8, "centre_eV": -4.3, "lower_mark_eV": -5.9, "upper_mark_eV": -1.3}}, "states_at_the_fermi_level_per_eV_per_atom": 0.27, "mean_states_per_eV_per_atom_in_ranges_from_the_fermi_level": {"−1.5 to 0 eV": 0.64, "−0.3 to 0 eV": 0.33, "0 to 0.3 eV": 0.25, "0 to 1.5 eV": 0.58}, "shares_at_the_fermi_level_percent": {"Rh 4d": 47, "Y 4d": 19, "Ge 4p": 13, "Ge 4s": 3, "the rest": 18}, "states_at_the_fermi_level_per_eV_per_atom_of_its_element": {"Y 4d": 0.25, "Rh 4d": 0.26, "Ge 4s": 0.041, "Ge 4p": 0.17}}, "ground_state": {"method": "r²SCAN", "program": "our DFT code", "energy_above_hull_meV_per_atom": 36, "magnetic_order": "none"}, "notes_on_the_results": {"notes": ["Within 1.5 eV of the Fermi level the density of states, per eV and atom and averaged over about 0.1 eV, is highest (1.30) at −1.35 eV. Within 1.5 eV of the Fermi level it is lowest (0.24) at +0.20 eV."]}, "run_times": {"this_property": ["Our DFT code, r²SCAN single point with density of states (20 atoms, 160 k-points, 931-point k-mesh for the density of states): 77 s on 16 vCPUs (Intel Xeon)."]}}